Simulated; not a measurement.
{"formula": "La3Cu2Ag", "space_group": "P4/mmm", "property": "orbital make-up of the electronic states", "method": {"name": "r²SCAN, with Löwdin's projections of the states", "program": "our DFT code", "known_error": "In our tests on 61 crystals, our DFT code and VASP agreed within 0.05 eV on a centre and 1 point on a share nine times in ten, but another choice of orbitals often changes a share by 10 to 60% of itself, and typically moves a centre by 0.1 eV, or by 0.3 for an early metal's d and 0.7 for a metal's p."}, "notes": ["Our DFT code projects the states on free atoms' orbitals, made orthogonal by Löwdin's method, and our own script averages over energy, so counts and shares are approximate.", "A shell's centre is the mean energy of the middle 80% of its filled states, over all its element's atoms, and its marks are the means around their 10% and 90% points. Its count includes its share of the bonds, so a formally empty shell has one too.", "Energies are from the Fermi level, and states are counted down to −12 eV, or −17 for La 5d. A shell may have gaps between its marks, so its centre is a mean and needn't be a level. Weight in a distant band can pull a mark far out, and the centre too.", "Densities of states are of both spins, and are converged to about 5%, except beside narrow peaks and in dips. Those at the Fermi level are averaged over about 0.1 eV, so beside a steep edge they take in its tail.", "The rest of the states lies in shells that aren't named, such as most elements' outer s, or in no orbital, as between the atoms. Most metals' empty p shells aren't projected on, so their neighbours' counts and shares take in part of that weight.", "The d shell of La is wide enough to take in part of the neighbours' states, so its weight in the filled states and at the Fermi level can be too high.", "The f shell of La is empty in the free atom, so its count is mixed in from other states, and its weight in the filled states and at the Fermi level depends much on the projection."], "structure": {"cell": {"a": 3.692, "c": 11.177}, "sites": [["La", "1a", 0, 0, 0], ["La", "2g", 0, 0, 0.3199], ["Cu", "2h", 0.5, 0.5, 0.1623], ["Ag", "1d", 0.5, 0.5, 0.5]], "relaxed_in": "r²SCAN", "starting_structure": "a calculated one from the Alexandria database"}, "values": {"filled_shells": {"La 5d": {"electrons_per_atom": 2.3, "centre_eV": -1.79, "lower_mark_eV": -4.0, "upper_mark_eV": -0.2}, "La 4f": {"electrons_per_atom": 0.2, "centre_eV": -1.38, "lower_mark_eV": -3.8, "upper_mark_eV": -0.1}, "Cu 3d": {"electrons_per_atom": 9.7, "centre_eV": -3.02, "lower_mark_eV": -3.3, "upper_mark_eV": -2.6}, "Ag 4d": {"electrons_per_atom": 9.7, "centre_eV": -5.1, "lower_mark_eV": -5.3, "upper_mark_eV": -4.7}}, "states_at_the_fermi_level_per_eV_per_atom": 0.74, "mean_states_per_eV_per_atom_in_ranges_from_the_fermi_level": {"−1.5 to 0 eV": 0.63, "−0.3 to 0 eV": 0.84, "0 to 0.3 eV": 1.02, "0 to 1.5 eV": 1.14}, "shares_at_the_fermi_level_percent": {"La 5d": 64, "La 4f": 8, "Cu 3d": 5, "Ag 4d": 1, "the rest": 21}, "states_at_the_fermi_level_per_eV_per_atom_of_its_element": {"La 5d": 0.95, "La 4f": 0.12, "Cu 3d": 0.12, "Ag 4d": 0.06}}, "ground_state": {"method": "r²SCAN", "program": "our DFT code", "energy_above_hull_meV_per_atom": 39, "magnetic_order": "none"}, "notes_on_the_results": {"notes": ["Within 1.5 eV of the Fermi level the density of states, per eV and atom and averaged over about 0.1 eV, is highest (1.91) at the upper end of that range. Within 1.5 eV of the Fermi level it is lowest (0.21) at the lower end of that range."]}, "run_times": {"this_property": ["Our DFT code, r²SCAN single point with density of states (6 atoms, 400 k-points, 1,944-point k-mesh for the density of states): 61 s on 4 vCPUs (AMD EPYC)."]}}